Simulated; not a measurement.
{"material": "amorphous Al₀.₇Ta₀.₃O₁.₃₁N₀.₃₃ on GaN", "family": "amorphous insulators on GaN and silicon carbide", "design": {"channel": "GaN", "host": "Al", "guest": "Ta", "share": 0.3, "nitrogen": 0.2}, "what": "one periodic stack of amorphous Al₀.₇Ta₀.₃O₁.₃₁N₀.₃₃ and GaN(0001), with two interfaces", "formula": "Al33Ga120Ta14H18N137O68", "method": "Quenched from the melt with the learned potential PET-MAD, and partly relaxed in r²SCAN with the channel's inner planes held. The barriers use this stack's line-up, HSE06 edges for the channel, and dielectric-dependent PBE0 edges for the vibrating glass. The channel is two mirrored halves, whose backs are capped with hydrogen and face each other across a gap.", "check_against_measurements": {"summary": "Barriers for holes were compared with 18 photoemission values from three groups, mostly of simple oxides on GaN. A change of insulator within one group's values was 0.63 eV off, against 1.03 eV for predicting no change, but among the metal oxides alone it was hardly better than predicting no change. Barriers for electrons failed the same check (1.6 eV off, no better than no change), and oxynitrides, the interface's own dipole and the other properties are unchecked.", "properties": {"barrier for holes": {"bar": "missed, with an error in a change of 0.63 eV, where 0.5 was allowed and predicting no change gives 1.03", "least_change_taken_as_resolved": "0.65 eV"}}, "failed": {"barrier for electrons": "an error in a change of 1.63 eV, against a bar of 0.50 and 1.60 for predicting no change"}}, "known_limit": "Against 12 measured cases on GaN and SiC, ten of this method's conduction edges were within about 0.8 eV, as often high as low. MgO's was about 3 eV too low, and that of an oxide of Al and Ti 1.5 eV too high. So a change in the barrier for electrons between insulators was no better than predicting none.", "caveats": ["By our own rule, a cell is partly crystallised if its cations' strongest Bragg peak is over half a perfect crystal's. Glassy ones have 0.15 to 0.4 of it, and some lie between.", "The hybrid's gaps of these glasses can miss those of real films by about 2 eV either way. Silica's is 9.9 eV against a measured 8.9 (Afanas'ev and Stesmans, 2000), and MgO's barriers on GaN are 2.3 eV for holes and 0.1 for electrons, against a measured 1.2 and 2.8 (Supardan and colleagues, 2019)."], "against_photoemission": "This very pair wasn't compared. In the check's Al₂O₃ on GaN, the insulator's conduction edge over the channel's valence edge is 0.13 eV above the median of 3 series of measurements (whose values span 0.8 eV), and the barrier for holes is within 0.1 eV of the median of 2 series of measurements (whose values span 0.8 eV). Nitrogen moves the valence edge, and this design may miss by another amount.", "quench_ps": 13.8, "partly_crystallised": false, "strongest_bragg_peak_of_the_cations": 0.212, "barriers_ev": {"electrons": 2.16, "holes": 0.114}, "r2scan_gap_at_one_k_point_ev": 1.532, "largest_force_left_ev_angstrom": 0.136, "structure_from_learned_potential": {"lattice_angstrom": [[9.567, 5.524, 0.0], [-9.567, 5.524, 0.0], [0.0, 0.0, 45.91]], "sites_fractional": [["Ga", 0.001, 0.5104, 0.6156], ["Ga", 0.1709, 0.837, 0.6102], ["Ga", 0.9983, 0.0007, 0.6036], ["Ga", 0.1795, 0.345, 0.615], ["Ga", 0.3303, 0.6638, 0.61], ["Ga", 0.3337, 0.1688, 0.6094], ["Ga", 0.504, 0.5044, 0.6111], ["Ga", 0.6653, 0.8344, 0.6102], ["Ga", 0.5017, 0.9991, 0.6086], ["Ga", 0.6657, 0.3315, 0.6125], ["Ga", 0.8338, 0.6746, 0.6106], ["Ga", 0.8352, 0.172, 0.612], ["N", 0.162, 0.667, 0.5962], ["N", 0.3346, 0.004, 0.5958], ["N", 0.1658, 0.1713, 0.5985], ["N", 0.338, 0.5005, 0.5963], ["N", 0.5002, 0.8315, 0.5956], ["N", 0.501, 0.336, 0.5977], ["N", 0.6692, 0.6715, 0.5964], ["N", 0.8328, 0.0023, 0.5966], ["N", 0.6693, 0.1699, 0.596], ["N", 0.8305, 0.5032, 0.5985], ["N", 0.0029, 0.8363, 0.5961], ["N", 0.0075, 0.3423, 0.6012], ["Ga", 0.1653, 0.6656, 0.5546], ["Ga", 0.3334, 1.0, 0.5539], ["Ga", 0.1684, 0.1697, 0.5542], ["Ga", 0.3341, 0.5002, 0.5545], ["Ga", 0.4995, 0.8325, 0.5539], ["Ga", 0.5016, 0.3346, 0.5548], ["Ga", 0.6668, 0.6671, 0.5542], ["Ga", 0.8311, 0.0003, 0.5537], ["Ga", 0.6671, 0.1676, 0.5543], ["Ga", 0.8334, 0.4999, 0.5556], ["Ga", 0.0005, 0.8318, 0.5534], ["Ga", 0.002, 0.336, 0.5566], ["N", 0.0, 0.5, 0.5406], ["N", 0.1667, 0.8333, 0.5406], ["N", 0.0, 0.0, 0.5406], ["N", 0.1667, 0.3333, 0.5406], ["N", 0.3333, 0.6667, 0.5406], ["N", 0.3333, 0.1667, 0.5406], ["N", 0.5, 0.5, 0.5406], ["N", 0.6667, 0.8333, 0.5406], ["N", 0.5, 0.0, 0.5406], ["N", 0.6667, 0.3333, 0.5406], ["N", 0.8333, 0.6667, 0.5406], ["N", 0.8333, 0.1667, 0.5406], ["Ga", 0.0, 0.5, 0.498], ["Ga", 0.1667, 0.8333, 0.498], ["Ga", 0.0, 0.0, 0.498], ["Ga", 0.1667, 0.3333, 0.498], ["Ga", 0.3333, 0.6667, 0.498], ["Ga", 0.3333, 0.1667, 0.498], ["Ga", 0.5, 0.5, 0.498], ["Ga", 0.6667, 0.8333, 0.498], ["Ga", 0.5, 0.0, 0.498], ["Ga", 0.6667, 0.3333, 0.498], ["Ga", 0.8333, 0.6667, 0.498], ["Ga", 0.8333, 0.1667, 0.498], ["N", 0.1667, 0.6667, 0.4841], ["N", 0.3333, 1.0, 0.4841], ["N", 0.1667, 0.1667, 0.4841], ["N", 0.3333, 0.5, 0.4841], ["N", 0.5, 0.8333, 0.4841], ["N", 0.5, 0.3333, 0.4841], ["N", 0.6667, 0.6667, 0.4841], ["N", 0.8333, 1.0, 0.4841], ["N", 0.6667, 0.1667, 0.4841], ["N", 0.8333, 0.5, 0.4841], ["N", 0.0, 0.8333, 0.4841], ["N", 1.0, 0.3333, 0.4841], ["Ga", 0.1667, 0.6667, 0.4414], ["Ga", 0.3333, 1.0, 0.4414], ["Ga", 0.1667, 0.1667, 0.4414], ["Ga", 0.3333, 0.5, 0.4414], ["Ga", 0.5, 0.8333, 0.4414], ["Ga", 0.5, 0.3333, 0.4414], ["Ga", 0.6667, 0.6667, 0.4414], ["Ga", 0.8333, 1.0, 0.4414], ["Ga", 0.6667, 0.1667, 0.4414], ["Ga", 0.8333, 0.5, 0.4414], ["Ga", 0.0, 0.8333, 0.4414], ["Ga", 1.0, 0.3333, 0.4414], ["N", 0.0, 0.5, 0.4275], ["N", 0.1667, 0.8333, 0.4275], ["N", 0.0, 0.0, 0.4275], ["N", 0.1667, 0.3333, 0.4275], ["N", 0.3333, 0.6667, 0.4275], ["N", 0.3333, 0.1667, 0.4275], ["N", 0.5, 0.5, 0.4275], ["N", 0.6667, 0.8333, 0.4275], ["N", 0.5, 0.0, 0.4275], ["N", 0.6667, 0.3333, 0.4275], ["N", 0.8333, 0.6667, 0.4275], ["N", 0.8333, 0.1667, 0.4275], ["Ga", 0.0, 0.5, 0.3849], ["Ga", 0.1667, 0.8333, 0.3849], ["Ga", 0.0, 0.0, 0.3849], ["Ga", 0.1667, 0.3333, 0.3849], ["Ga", 0.3333, 0.6667, 0.3849], ["Ga", 0.3333, 0.1667, 0.3849], ["Ga", 0.5, 0.5, 0.3849], ["Ga", 0.6667, 0.8333, 0.3849], ["Ga", 0.5, 0.0, 0.3849], ["Ga", 0.6667, 0.3333, 0.3849], ["Ga", 0.8333, 0.6667, 0.3849], ["Ga", 0.8333, 0.1667, 0.3849], ["N", 0.1667, 0.6667, 0.3709], ["N", 0.3333, 1.0, 0.3709], ["N", 0.1667, 0.1667, 0.3709], ["N", 0.3333, 0.5, 0.3709], ["N", 0.5, 0.8333, 0.3709], ["N", 0.5, 0.3333, 0.3709], ["N", 0.6667, 0.6667, 0.3709], ["N", 0.8333, 1.0, 0.3709], ["N", 0.6667, 0.1667, 0.3709], ["N", 0.8333, 0.5, 0.3709], ["N", 0.0, 0.8333, 0.3709], ["N", 1.0, 0.3333, 0.3709], ["H", 0.3333, 1.0, 0.3487], ["H", 0.1667, 0.1667, 0.3487], ["H", 0.3333, 0.5, 0.3487], ["H", 0.5, 0.8333, 0.3487], ["H", 0.6667, 0.6667, 0.3487], ["H", 0.6667, 0.1667, 0.3487], ["H", 0.8333, 0.5, 0.3487], ["H", 0.0, 0.8333, 0.3487], ["H", 1.0, 0.3333, 0.3487], ["Ga", 0.0012, 0.5014, 0.003], ["Ga", 0.1663, 0.8325, 0.0017], ["Ga", 0.9967, 0.0034, 0.9984], ["Ga", 0.1709, 0.337, 0.9992], ["Ga", 0.3324, 0.6667, 0.9992], ["Ga", 0.3314, 0.1669, 0.0008], ["Ga", 0.5004, 0.5086, 0.0007], ["Ga", 0.6686, 0.8352, 0.0029], ["Ga", 0.5015, 0.0045, 0.0009], ["Ga", 0.6692, 0.3315, 0.9983], ["Ga", 0.8261, 0.6626, 0.0011], ["Ga", 0.8298, 0.1612, 0.0023], ["N", 0.1682, 0.6679, 0.0151], ["N", 0.3323, 0.0012, 0.0147], ["N", 0.1649, 0.1681, 0.0135], ["N", 0.3306, 0.5016, 0.0146], ["N", 0.4975, 0.8343, 0.013], ["N", 0.5007, 0.3366, 0.0117], ["N", 0.6651, 0.6671, 0.0165], ["N", 0.8362, 0.0001, 0.0161], ["N", 0.666, 0.1678, 0.0155], ["N", 0.833, 0.4995, 0.0147], ["N", 0.9974, 0.8344, 0.0118], ["N", 0.001, 0.3315, 0.0131], ["Ga", 0.1676, 0.667, 0.0572], ["Ga", 0.3336, 0.0004, 0.057], ["Ga", 0.166, 0.1668, 0.0563], ["Ga", 0.3329, 0.5002, 0.0568], ["Ga", 0.4993, 0.8333, 0.0564], ["Ga", 0.5009, 0.3342, 0.0557], ["Ga", 0.6664, 0.6664, 0.0577], ["Ga", 0.8344, 0.0, 0.0576], ["Ga", 0.6665, 0.1672, 0.0571], ["Ga", 0.8326, 0.4995, 0.0568], ["Ga", 0.9992, 0.8339, 0.0559], ["Ga", 0.0006, 0.3326, 0.0565], ["N", 0.0, 0.5, 0.0705], ["N", 0.1667, 0.8333, 0.0705], ["N", 0.0, 0.0, 0.0705], ["N", 0.1667, 0.3333, 0.0705], ["N", 0.3333, 0.6667, 0.0705], ["N", 0.3333, 0.1667, 0.0705], ["N", 0.5, 0.5, 0.0705], ["N", 0.6667, 0.8333, 0.0705], ["N", 0.5, 0.0, 0.0705], ["N", 0.6667, 0.3333, 0.0705], ["N", 0.8333, 0.6667, 0.0705], ["N", 0.8333, 0.1667, 0.0705], ["Ga", 0.0, 0.5, 0.1131], ["Ga", 0.1667, 0.8333, 0.1131], ["Ga", 0.0, 0.0, 0.1131], ["Ga", 0.1667, 0.3333, 0.1131], ["Ga", 0.3333, 0.6667, 0.1131], ["Ga", 0.3333, 0.1667, 0.1131], ["Ga", 0.5, 0.5, 0.1131], ["Ga", 0.6667, 0.8333, 0.1131], ["Ga", 0.5, 0.0, 0.1131], ["Ga", 0.6667, 0.3333, 0.1131], ["Ga", 0.8333, 0.6667, 0.1131], ["Ga", 0.8333, 0.1667, 0.1131], ["N", 0.1667, 0.6667, 0.1271], ["N", 0.3333, 1.0, 0.1271], ["N", 0.1667, 0.1667, 0.1271], ["N", 0.3333, 0.5, 0.1271], ["N", 0.5, 0.8333, 0.1271], ["N", 0.5, 0.3333, 0.1271], ["N", 0.6667, 0.6667, 0.1271], ["N", 0.8333, 1.0, 0.1271], ["N", 0.6667, 0.1667, 0.1271], ["N", 0.8333, 0.5, 0.1271], ["N", 0.0, 0.8333, 0.1271], ["N", 1.0, 0.3333, 0.1271], ["Ga", 0.1667, 0.6667, 0.1697], ["Ga", 0.3333, 1.0, 0.1697], ["Ga", 0.1667, 0.1667, 0.1697], ["Ga", 0.3333, 0.5, 0.1697], ["Ga", 0.5, 0.8333, 0.1697], ["Ga", 0.5, 0.3333, 0.1697], ["Ga", 0.6667, 0.6667, 0.1697], ["Ga", 0.8333, 1.0, 0.1697], ["Ga", 0.6667, 0.1667, 0.1697], ["Ga", 0.8333, 0.5, 0.1697], ["Ga", 0.0, 0.8333, 0.1697], ["Ga", 1.0, 0.3333, 0.1697], ["N", 0.0, 0.5, 0.1837], ["N", 0.1667, 0.8333, 0.1837], ["N", 0.0, 0.0, 0.1837], ["N", 0.1667, 0.3333, 0.1837], ["N", 0.3333, 0.6667, 0.1837], ["N", 0.3333, 0.1667, 0.1837], ["N", 0.5, 0.5, 0.1837], ["N", 0.6667, 0.8333, 0.1837], ["N", 0.5, 0.0, 0.1837], ["N", 0.6667, 0.3333, 0.1837], ["N", 0.8333, 0.6667, 0.1837], ["N", 0.8333, 0.1667, 0.1837], ["Ga", 0.0, 0.5, 0.2263], ["Ga", 0.1667, 0.8333, 0.2263], ["Ga", 0.0, 0.0, 0.2263], ["Ga", 0.1667, 0.3333, 0.2263], ["Ga", 0.3333, 0.6667, 0.2263], ["Ga", 0.3333, 0.1667, 0.2263], ["Ga", 0.5, 0.5, 0.2263], ["Ga", 0.6667, 0.8333, 0.2263], ["Ga", 0.5, 0.0, 0.2263], ["Ga", 0.6667, 0.3333, 0.2263], ["Ga", 0.8333, 0.6667, 0.2263], ["Ga", 0.8333, 0.1667, 0.2263], ["N", 0.1667, 0.6667, 0.2402], ["N", 0.3333, 1.0, 0.2402], ["N", 0.1667, 0.1667, 0.2402], ["N", 0.3333, 0.5, 0.2402], ["N", 0.5, 0.8333, 0.2402], ["N", 0.5, 0.3333, 0.2402], ["N", 0.6667, 0.6667, 0.2402], ["N", 0.8333, 1.0, 0.2402], ["N", 0.6667, 0.1667, 0.2402], ["N", 0.8333, 0.5, 0.2402], ["N", 0.0, 0.8333, 0.2402], ["N", 1.0, 0.3333, 0.2402], ["H", 0.3333, 1.0, 0.2624], ["H", 0.1667, 0.1667, 0.2624], ["H", 0.3333, 0.5, 0.2624], ["H", 0.5, 0.8333, 0.2624], ["H", 0.6667, 0.6667, 0.2624], ["H", 0.6667, 0.1667, 0.2624], ["H", 0.8333, 0.5, 0.2624], ["H", 0.0, 0.8333, 0.2624], ["H", 1.0, 0.3333, 0.2624], ["N", 0.9058, 0.0938, 0.8985], ["O", 0.9868, 0.3524, 0.7544], ["Al", 0.6618, 1.0, 0.6635], ["O", 0.2459, 0.9016, 0.7514], ["Al", 0.8088, 0.7757, 0.8763], ["Al", 0.7067, 0.4765, 0.9388], ["Ta", 0.82, 0.9844, 0.9322], ["O", 0.7908, 0.1157, 0.9641], ["N", 0.0721, 0.744, 0.7094], ["O", 0.8767, 0.3146, 0.7], ["Al", 0.1109, 0.7102, 0.746], ["Al", 0.1628, 0.6678, 0.9439], ["N", 0.5239, 0.779, 0.7481], ["Al", 0.1737, 0.1756, 0.9436], ["Ta", 0.7832, 0.406, 0.6808], ["O", 0.6026, 0.522, 0.9205], ["Al", 0.3616, 0.3499, 0.7854], ["Ta", 0.411, 0.2348, 0.8445], ["O", 0.7239, 0.131, 0.8657], ["Al", 0.9673, 0.5799, 0.8879], ["N", 0.822, 0.0634, 0.7815], ["Ta", 0.6768, 0.6895, 0.6756], ["Al", 0.3221, 0.5338, 0.6733], ["N", 0.8997, 0.8382, 0.8193], ["Ta", 0.359, 0.6515, 0.8682], ["Ta", 0.3951, 0.9877, 0.7823], ["O", 0.0443, 0.7241, 0.8149], ["N", 0.49, 0.9802, 0.6495], ["O", 0.4497, 0.6155, 0.8386], ["Al", 0.5202, 0.5163, 0.888], ["Al", 0.4739, 0.1298, 0.6631], ["O", 0.0033, 0.0478, 0.9576], ["O", 0.6388, 0.7456, 0.7961], ["O", 0.1776, 0.0304, 0.6991], ["O", 0.4883, 0.6636, 0.6913], ["O", 0.4957, 0.039, 0.961], ["O", 0.3633, 0.5047, 0.7777], ["Ta", 0.0688, 0.1344, 0.8734], ["Al", 0.3425, 0.5193, 0.9412], ["O", 0.0216, 0.5168, 0.9624], ["O", 0.3445, 0.8213, 0.7008], ["O", 0.3367, 0.1612, 0.6507], ["Al", 0.6135, 0.1492, 0.8419], ["N", 0.6415, 0.2937, 0.654], ["Al", 0.6633, 0.6831, 0.9436], ["O", 0.1264, 0.6403, 0.9075], ["O", 0.6273, 0.9973, 0.7015], ["O", 0.468, 0.4014, 0.8174], ["O", 0.9234, 0.694, 0.8709], ["O", 0.6725, 0.8455, 0.652], ["N", 0.344, 0.8075, 0.7997], ["O", 0.7025, 0.8359, 0.9645], ["O", 0.1849, 0.1848, 0.9063], ["O", 0.866, 0.7817, 0.7621], ["O", 0.7582, 0.5666, 0.6889], ["Ta", 0.0346, 0.305, 0.7144], ["Al", 0.4957, 0.813, 0.7111], ["Al", 0.8974, 0.7005, 0.7931], ["O", 0.0587, 0.3078, 0.8665], ["Ta", 0.6877, 0.7335, 0.7506], ["O", 0.6182, 0.3011, 0.8305], ["Al", 0.2519, 0.9244, 0.7111], ["O", 0.4541, 0.3462, 0.8763], ["Al", 0.0309, 0.8308, 0.8455], ["N", 0.4527, 0.8501, 0.8739], ["O", 0.2194, 0.1534, 0.8475], ["O", 0.9143, 0.4192, 0.868], ["O", 0.9673, 0.115, 0.8277], ["O", 0.7252, 0.8875, 0.8564], ["O", 0.6458, 0.3099, 0.7164], ["Al", 0.5966, 0.6004, 0.8239], ["O", 0.2891, 0.1255, 0.9607], ["O", 0.1987, 0.8276, 0.9616], ["Al", 0.6694, 0.1407, 0.9427], ["O", 0.2091, 0.8728, 0.8527], ["O", 0.8563, 0.7537, 0.6504], ["N", 0.3016, 0.6482, 0.6492], ["O", 0.1996, 0.4597, 0.7033], ["O", 0.8546, 0.5186, 0.9182], ["Al", 0.6428, 0.9549, 0.8809], ["O", 0.4913, 0.3226, 0.767], ["Ta", 0.0143, 0.2182, 0.7833], ["N", 0.3804, 0.5518, 0.902], ["Ta", 0.0015, 0.7168, 0.6714], ["O", 0.5892, 0.0521, 0.8109], ["N", 0.7633, 0.8079, 0.9134], ["O", 0.3839, 0.3233, 0.7078], ["Ta", 0.24, 0.2036, 0.6832], ["N", 0.5491, 0.0688, 0.7557], ["O", 0.2619, 0.3653, 0.6529], ["Al", 0.5804, 0.1201, 0.7188], ["O", 0.6098, 0.5528, 0.7384], ["O", 0.7503, 0.319, 0.7817], ["O", 0.0564, 0.1896, 0.7429], ["O", 0.459, 0.1024, 0.8618], ["O", 0.297, 0.6389, 0.9583], ["O", 0.6556, 0.6186, 0.8619], ["Al", 0.3279, 0.9957, 0.9469], ["N", 0.1722, 0.8314, 0.6513], ["Al", 0.9308, 0.437, 0.7782], ["Al", 0.631, 0.3764, 0.7958], ["Ta", 0.8062, 0.9363, 0.8177], ["O", 0.2157, 0.6335, 0.7528], ["O", 0.0039, 0.3788, 0.807], ["O", 0.1874, 0.2323, 0.7913], ["Ta", 0.3746, 0.6778, 0.7741], ["O", 0.9899, 0.9361, 0.8709], ["O", 0.9613, 0.6016, 0.7676], ["O", 0.3132, 0.9794, 0.9111], ["O", 0.6481, 0.9943, 0.9194], ["Al", 0.8795, 0.4054, 0.9411], ["N", 0.6988, 0.325, 0.9578], ["O", 0.4254, 0.0823, 0.7], ["O", 0.5538, 0.5467, 0.6501], ["O", 0.8283, 0.2652, 0.9189], ["N", 0.188, 0.6027, 0.8479], ["O", 0.7235, 0.5589, 0.802], ["Al", 0.3469, 0.9364, 0.8782], ["O", 0.4943, 0.5705, 0.9631], ["O", 0.8095, 0.1401, 0.6502], ["N", 0.947, 0.5293, 0.6558], ["O", 0.0613, 0.1895, 0.6866], ["O", 0.7413, 0.8026, 0.7108], ["O", 0.3665, 0.1082, 0.8055], ["Al", 0.5353, 0.3738, 0.73], ["Al", 0.6973, 0.1297, 0.7804], ["Al", 0.8835, 0.2497, 0.8842], ["O", 0.7662, 0.6208, 0.9632], ["Al", 0.3263, 0.8117, 0.662], ["O", 0.2184, 0.3461, 0.9579], ["Al", 0.0468, 0.4303, 0.844], ["Al", 0.2044, 0.7478, 0.8271]]}, "structure_after_r2scan": {"lattice_angstrom": [[9.567, 5.524, 0.0], [-9.567, 5.524, 0.0], [0.0, 0.0, 45.91]], "sites_fractional": [["Ga", 0.0005, 0.5094, 0.6155], ["Ga", 0.1719, 0.8359, 0.6104], ["Ga", 0.9977, 0.9991, 0.6042], ["Ga", 0.1776, 0.3417, 0.6143], ["Ga", 0.3303, 0.662, 0.6099], ["Ga", 0.3335, 0.1679, 0.6097], ["Ga", 0.5011, 0.503, 0.6123], ["Ga", 0.6653, 0.8336, 0.6104], ["Ga", 0.5018, 0.9977, 0.6089], ["Ga", 0.6656, 0.3303, 0.6125], ["Ga", 0.8341, 0.6734, 0.6108], ["Ga", 0.8344, 0.1703, 0.6119], ["N", 0.1623, 0.666, 0.5962], ["N", 0.335, 0.0034, 0.5959], ["N", 0.1655, 0.1686, 0.5981], ["N", 0.3372, 0.4986, 0.596], ["N", 0.5008, 0.8309, 0.5956], ["N", 0.5008, 0.3362, 0.5981], ["N", 0.6676, 0.6689, 0.5972], ["N", 0.8327, 0.0009, 0.5965], ["N", 0.6687, 0.1688, 0.596], ["N", 0.8299, 0.5021, 0.5984], ["N", 0.003, 0.835, 0.5963], ["N", 0.0063, 0.3407, 0.6008], ["Ga", 0.1653, 0.6655, 0.5547], ["Ga", 0.3336, 1.0, 0.5541], ["Ga", 0.1682, 0.1692, 0.5543], ["Ga", 0.3342, 0.5, 0.5545], ["Ga", 0.4997, 0.8326, 0.554], ["Ga", 0.5014, 0.3349, 0.5552], ["Ga", 0.6663, 0.6665, 0.5547], ["Ga", 0.8312, 0.0002, 0.5538], ["Ga", 0.6669, 0.1674, 0.5544], ["Ga", 0.8332, 0.4996, 0.5556], ["Ga", 0.0006, 0.8317, 0.5536], ["Ga", 0.0018, 0.3359, 0.5566], ["N", 0.0, 0.5, 0.5406], ["N", 0.1667, 0.8333, 0.5406], ["N", 0.0, 0.0, 0.5406], ["N", 0.1667, 0.3333, 0.5406], ["N", 0.3333, 0.6667, 0.5406], ["N", 0.3333, 0.1667, 0.5406], ["N", 0.5, 0.5, 0.5406], ["N", 0.6667, 0.8333, 0.5406], ["N", 0.5, 0.0, 0.5406], ["N", 0.6667, 0.3333, 0.5406], ["N", 0.8333, 0.6667, 0.5406], ["N", 0.8333, 0.1667, 0.5406], ["Ga", 0.0, 0.5, 0.498], ["Ga", 0.1667, 0.8333, 0.498], ["Ga", 0.0, 0.0, 0.498], ["Ga", 0.1667, 0.3333, 0.498], ["Ga", 0.3333, 0.6667, 0.498], ["Ga", 0.3333, 0.1667, 0.498], ["Ga", 0.5, 0.5, 0.498], ["Ga", 0.6667, 0.8333, 0.498], ["Ga", 0.5, 0.0, 0.498], ["Ga", 0.6667, 0.3333, 0.498], ["Ga", 0.8333, 0.6667, 0.498], ["Ga", 0.8333, 0.1667, 0.498], ["N", 0.1667, 0.6667, 0.4841], ["N", 0.3333, 1.0, 0.4841], ["N", 0.1667, 0.1667, 0.4841], ["N", 0.3333, 0.5, 0.4841], ["N", 0.5, 0.8333, 0.4841], ["N", 0.5, 0.3333, 0.4841], ["N", 0.6667, 0.6667, 0.4841], ["N", 0.8333, 1.0, 0.4841], ["N", 0.6667, 0.1667, 0.4841], ["N", 0.8333, 0.5, 0.4841], ["N", 0.0, 0.8333, 0.4841], ["N", 1.0, 0.3333, 0.4841], ["Ga", 0.1667, 0.6667, 0.4414], ["Ga", 0.3333, 1.0, 0.4414], ["Ga", 0.1667, 0.1667, 0.4414], ["Ga", 0.3333, 0.5, 0.4414], ["Ga", 0.5, 0.8333, 0.4414], ["Ga", 0.5, 0.3333, 0.4414], ["Ga", 0.6667, 0.6667, 0.4414], ["Ga", 0.8333, 1.0, 0.4414], ["Ga", 0.6667, 0.1667, 0.4414], ["Ga", 0.8333, 0.5, 0.4414], ["Ga", 0.0, 0.8333, 0.4414], ["Ga", 1.0, 0.3333, 0.4414], ["N", 0.0, 0.5, 0.4275], ["N", 0.1667, 0.8333, 0.4275], ["N", 0.0, 0.0, 0.4275], ["N", 0.1667, 0.3333, 0.4275], ["N", 0.3333, 0.6667, 0.4275], ["N", 0.3333, 0.1667, 0.4275], ["N", 0.5, 0.5, 0.4275], ["N", 0.6667, 0.8333, 0.4275], ["N", 0.5, 0.0, 0.4275], ["N", 0.6667, 0.3333, 0.4275], ["N", 0.8333, 0.6667, 0.4275], ["N", 0.8333, 0.1667, 0.4275], ["Ga", 0.0, 0.5, 0.3849], ["Ga", 0.1667, 0.8333, 0.3849], ["Ga", 0.0, 0.0, 0.3849], ["Ga", 0.1667, 0.3333, 0.3849], ["Ga", 0.3333, 0.6667, 0.3849], ["Ga", 0.3333, 0.1667, 0.3849], ["Ga", 0.5, 0.5, 0.3849], ["Ga", 0.6667, 0.8333, 0.3849], ["Ga", 0.5, 0.0, 0.3849], ["Ga", 0.6667, 0.3333, 0.3849], ["Ga", 0.8333, 0.6667, 0.3849], ["Ga", 0.8333, 0.1667, 0.3849], ["N", 0.1667, 0.6667, 0.3709], ["N", 0.3333, 1.0, 0.3709], ["N", 0.1667, 0.1667, 0.3709], ["N", 0.3333, 0.5, 0.3709], ["N", 0.5, 0.8333, 0.3709], ["N", 0.5, 0.3333, 0.3709], ["N", 0.6667, 0.6667, 0.3709], ["N", 0.8333, 1.0, 0.3709], ["N", 0.6667, 0.1667, 0.3709], ["N", 0.8333, 0.5, 0.3709], ["N", 0.0, 0.8333, 0.3709], ["N", 1.0, 0.3333, 0.3709], ["H", 0.3333, 1.0, 0.3487], ["H", 0.1667, 0.1667, 0.3487], ["H", 0.3333, 0.5, 0.3487], ["H", 0.5, 0.8333, 0.3487], ["H", 0.6667, 0.6667, 0.3487], ["H", 0.6667, 0.1667, 0.3487], ["H", 0.8333, 0.5, 0.3487], ["H", 0.0, 0.8333, 0.3487], ["H", 1.0, 0.3333, 0.3487], ["Ga", 0.0008, 0.4993, 0.0026], ["Ga", 0.1662, 0.8298, 0.0013], ["Ga", 0.9966, 0.0011, 0.9985], ["Ga", 0.1709, 0.3345, 0.9988], ["Ga", 0.3319, 0.6637, 0.9987], ["Ga", 0.3313, 0.1641, 0.0004], ["Ga", 0.5, 0.5063, 0.0005], ["Ga", 0.6685, 0.8329, 0.0026], ["Ga", 0.5015, 0.0026, 0.0005], ["Ga", 0.6703, 0.3291, 0.9981], ["Ga", 0.8254, 0.66, 0.001], ["Ga", 0.8292, 0.1584, 0.002], ["N", 0.1684, 0.6656, 0.0149], ["N", 0.3322, 0.9989, 0.0145], ["N", 0.1654, 0.1662, 0.0135], ["N", 0.3303, 0.4994, 0.0145], ["N", 0.4972, 0.832, 0.0128], ["N", 0.5008, 0.3343, 0.0115], ["N", 0.6646, 0.6648, 0.0164], ["N", 0.8361, 0.9978, 0.0161], ["N", 0.6659, 0.1652, 0.0154], ["N", 0.8333, 0.4975, 0.0147], ["N", 0.9975, 0.8321, 0.0118], ["N", 0.0009, 0.3294, 0.0129], ["Ga", 0.1676, 0.6667, 0.057], ["Ga", 0.3336, 0.0002, 0.0567], ["Ga", 0.1661, 0.1667, 0.0561], ["Ga", 0.3328, 0.5, 0.0565], ["Ga", 0.4991, 0.833, 0.0561], ["Ga", 0.5008, 0.3339, 0.0554], ["Ga", 0.6663, 0.6662, 0.0576], ["Ga", 0.8343, 0.9998, 0.0574], ["Ga", 0.6664, 0.1669, 0.057], ["Ga", 0.8326, 0.4993, 0.0567], ["Ga", 0.9991, 0.8336, 0.0557], ["Ga", 0.0006, 0.3324, 0.0562], ["N", 0.0, 0.5, 0.0705], ["N", 0.1667, 0.8333, 0.0705], ["N", 0.0, 0.0, 0.0705], ["N", 0.1667, 0.3333, 0.0705], ["N", 0.3333, 0.6667, 0.0705], ["N", 0.3333, 0.1667, 0.0705], ["N", 0.5, 0.5, 0.0705], ["N", 0.6667, 0.8333, 0.0705], ["N", 0.5, 0.0, 0.0705], ["N", 0.6667, 0.3333, 0.0705], ["N", 0.8333, 0.6667, 0.0705], ["N", 0.8333, 0.1667, 0.0705], ["Ga", 0.0, 0.5, 0.1131], ["Ga", 0.1667, 0.8333, 0.1131], ["Ga", 0.0, 0.0, 0.1131], ["Ga", 0.1667, 0.3333, 0.1131], ["Ga", 0.3333, 0.6667, 0.1131], ["Ga", 0.3333, 0.1667, 0.1131], ["Ga", 0.5, 0.5, 0.1131], ["Ga", 0.6667, 0.8333, 0.1131], ["Ga", 0.5, 0.0, 0.1131], ["Ga", 0.6667, 0.3333, 0.1131], ["Ga", 0.8333, 0.6667, 0.1131], ["Ga", 0.8333, 0.1667, 0.1131], ["N", 0.1667, 0.6667, 0.1271], ["N", 0.3333, 1.0, 0.1271], ["N", 0.1667, 0.1667, 0.1271], ["N", 0.3333, 0.5, 0.1271], ["N", 0.5, 0.8333, 0.1271], ["N", 0.5, 0.3333, 0.1271], ["N", 0.6667, 0.6667, 0.1271], ["N", 0.8333, 1.0, 0.1271], ["N", 0.6667, 0.1667, 0.1271], ["N", 0.8333, 0.5, 0.1271], ["N", 0.0, 0.8333, 0.1271], ["N", 1.0, 0.3333, 0.1271], ["Ga", 0.1667, 0.6667, 0.1697], ["Ga", 0.3333, 1.0, 0.1697], ["Ga", 0.1667, 0.1667, 0.1697], ["Ga", 0.3333, 0.5, 0.1697], ["Ga", 0.5, 0.8333, 0.1697], ["Ga", 0.5, 0.3333, 0.1697], ["Ga", 0.6667, 0.6667, 0.1697], ["Ga", 0.8333, 1.0, 0.1697], ["Ga", 0.6667, 0.1667, 0.1697], ["Ga", 0.8333, 0.5, 0.1697], ["Ga", 0.0, 0.8333, 0.1697], ["Ga", 1.0, 0.3333, 0.1697], ["N", 0.0, 0.5, 0.1837], ["N", 0.1667, 0.8333, 0.1837], ["N", 0.0, 0.0, 0.1837], ["N", 0.1667, 0.3333, 0.1837], ["N", 0.3333, 0.6667, 0.1837], ["N", 0.3333, 0.1667, 0.1837], ["N", 0.5, 0.5, 0.1837], ["N", 0.6667, 0.8333, 0.1837], ["N", 0.5, 0.0, 0.1837], ["N", 0.6667, 0.3333, 0.1837], ["N", 0.8333, 0.6667, 0.1837], ["N", 0.8333, 0.1667, 0.1837], ["Ga", 0.0, 0.5, 0.2263], ["Ga", 0.1667, 0.8333, 0.2263], ["Ga", 0.0, 0.0, 0.2263], ["Ga", 0.1667, 0.3333, 0.2263], ["Ga", 0.3333, 0.6667, 0.2263], ["Ga", 0.3333, 0.1667, 0.2263], ["Ga", 0.5, 0.5, 0.2263], ["Ga", 0.6667, 0.8333, 0.2263], ["Ga", 0.5, 0.0, 0.2263], ["Ga", 0.6667, 0.3333, 0.2263], ["Ga", 0.8333, 0.6667, 0.2263], ["Ga", 0.8333, 0.1667, 0.2263], ["N", 0.1667, 0.6667, 0.2402], ["N", 0.3333, 1.0, 0.2402], ["N", 0.1667, 0.1667, 0.2402], ["N", 0.3333, 0.5, 0.2402], ["N", 0.5, 0.8333, 0.2402], ["N", 0.5, 0.3333, 0.2402], ["N", 0.6667, 0.6667, 0.2402], ["N", 0.8333, 1.0, 0.2402], ["N", 0.6667, 0.1667, 0.2402], ["N", 0.8333, 0.5, 0.2402], ["N", 0.0, 0.8333, 0.2402], ["N", 1.0, 0.3333, 0.2402], ["H", 0.3333, 1.0, 0.2624], ["H", 0.1667, 0.1667, 0.2624], ["H", 0.3333, 0.5, 0.2624], ["H", 0.5, 0.8333, 0.2624], ["H", 0.6667, 0.6667, 0.2624], ["H", 0.6667, 0.1667, 0.2624], ["H", 0.8333, 0.5, 0.2624], ["H", 0.0, 0.8333, 0.2624], ["H", 1.0, 0.3333, 0.2624], ["N", 0.9085, 0.0861, 0.8988], ["O", 0.9903, 0.3494, 0.7525], ["Al", 0.6622, 0.9985, 0.6638], ["O", 0.2473, 0.8955, 0.7512], ["Al", 0.8081, 0.7671, 0.8762], ["Al", 0.7079, 0.4704, 0.9389], ["Ta", 0.8189, 0.9771, 0.9319], ["O", 0.7887, 0.1082, 0.9641], ["N", 0.0719, 0.7381, 0.7092], ["O", 0.8859, 0.322, 0.6984], ["Al", 0.1141, 0.7047, 0.7457], ["Al", 0.1628, 0.6631, 0.9433], ["N", 0.5249, 0.773, 0.7489], ["Al", 0.1726, 0.17, 0.9433], ["Ta", 0.7821, 0.4054, 0.6804], ["O", 0.602, 0.5136, 0.9208], ["Al", 0.3597, 0.3383, 0.7857], ["Ta", 0.4138, 0.2251, 0.8446], ["O", 0.7263, 0.1192, 0.8652], ["Al", 0.9639, 0.5679, 0.8871], ["N", 0.8327, 0.0606, 0.7813], ["Ta", 0.6778, 0.6939, 0.6766], ["Al", 0.3472, 0.5325, 0.6705], ["N", 0.9025, 0.8286, 0.8192], ["Ta", 0.3627, 0.6418, 0.867], ["Ta", 0.398, 0.9779, 0.7823], ["O", 0.0413, 0.7085, 0.8154], ["N", 0.4901, 0.9773, 0.6498], ["O", 0.4515, 0.6068, 0.8368], ["Al", 0.5214, 0.5055, 0.8881], ["Al", 0.4735, 0.1268, 0.6635], ["O", 0.0037, 0.042, 0.9578], ["O", 0.6404, 0.7321, 0.7953], ["O", 0.1764, 0.0246, 0.698], ["O", 0.4951, 0.6724, 0.6924], ["O", 0.496, 0.0349, 0.9606], ["O", 0.356, 0.4894, 0.7769], ["Ta", 0.0706, 0.1248, 0.8731], ["Al", 0.3419, 0.5134, 0.9405], ["O", 0.0202, 0.5142, 0.9622], ["O", 0.3454, 0.8206, 0.7011], ["O", 0.3354, 0.155, 0.6506], ["Al", 0.6154, 0.1374, 0.8415], ["N", 0.6401, 0.2914, 0.6539], ["Al", 0.6611, 0.6758, 0.9434], ["O", 0.1211, 0.6268, 0.9074], ["O", 0.6292, 0.9965, 0.7018], ["O", 0.4682, 0.3901, 0.8174], ["O", 0.9214, 0.6836, 0.8707], ["O", 0.6746, 0.8463, 0.6518], ["N", 0.3434, 0.7967, 0.7995], ["O", 0.7021, 0.8284, 0.9646], ["O", 0.1883, 0.178, 0.9063], ["O", 0.8676, 0.7737, 0.7621], ["O", 0.7493, 0.5617, 0.6877], ["Ta", 0.0451, 0.3106, 0.7121], ["Al", 0.4962, 0.8148, 0.7126], ["Al", 0.8986, 0.6907, 0.7931], ["O", 0.0624, 0.3004, 0.8669], ["Ta", 0.6883, 0.7267, 0.7519], ["O", 0.6192, 0.2888, 0.8299], ["Al", 0.254, 0.9228, 0.7111], ["O", 0.4582, 0.3356, 0.8765], ["Al", 0.0312, 0.8204, 0.8458], ["N", 0.4543, 0.8398, 0.8732], ["O", 0.2218, 0.1407, 0.8477], ["O", 0.9143, 0.4085, 0.8671], ["O", 0.9639, 0.1005, 0.8314], ["O", 0.724, 0.8728, 0.8564], ["O", 0.6496, 0.3091, 0.7163], ["Al", 0.5991, 0.5897, 0.8236], ["O", 0.2895, 0.1206, 0.9603], ["O", 0.1989, 0.8229, 0.9614], ["Al", 0.6708, 0.1355, 0.9423], ["O", 0.2094, 0.8619, 0.8525], ["O", 0.8542, 0.7521, 0.6502], ["N", 0.307, 0.6442, 0.649], ["O", 0.215, 0.4546, 0.7005], ["O", 0.8513, 0.5096, 0.9174], ["Al", 0.6441, 0.9432, 0.8807], ["O", 0.4926, 0.3157, 0.7667], ["Ta", 0.0224, 0.218, 0.7799], ["N", 0.3839, 0.5453, 0.9014], ["Ta", 0.0045, 0.719, 0.6713], ["O", 0.5919, 0.0405, 0.8103], ["N", 0.7606, 0.7999, 0.9132], ["O", 0.3865, 0.3184, 0.707], ["Ta", 0.2385, 0.2003, 0.6828], ["N", 0.5522, 0.061, 0.7556], ["O", 0.2593, 0.3534, 0.6511], ["Al", 0.5829, 0.1193, 0.7192], ["O", 0.6105, 0.5481, 0.7383], ["O", 0.7535, 0.3098, 0.7813], ["O", 0.0741, 0.1977, 0.7406], ["O", 0.4618, 0.0917, 0.8615], ["O", 0.2961, 0.6333, 0.9579], ["O", 0.655, 0.6079, 0.8619], ["Al", 0.3281, 0.9906, 0.9463], ["N", 0.1757, 0.8283, 0.6514], ["Al", 0.9332, 0.4295, 0.7775], ["Al", 0.6326, 0.3653, 0.7955], ["Ta", 0.8137, 0.9316, 0.8183], ["O", 0.2193, 0.6273, 0.7514], ["O", 0.0097, 0.3715, 0.8058], ["O", 0.1847, 0.2187, 0.7919], ["Ta", 0.3736, 0.6666, 0.7741], ["O", 0.9907, 0.9257, 0.8714], ["O", 0.9639, 0.5945, 0.7671], ["O", 0.3133, 0.9657, 0.9107], ["O", 0.6487, 0.9886, 0.9189], ["Al", 0.8815, 0.4004, 0.9402], ["N", 0.7017, 0.3196, 0.9578], ["O", 0.4277, 0.0816, 0.7004], ["O", 0.5253, 0.5447, 0.6526], ["O", 0.8287, 0.2586, 0.9185], ["N", 0.1906, 0.592, 0.8475], ["O", 0.7249, 0.5476, 0.802], ["Al", 0.3485, 0.9257, 0.8777], ["O", 0.4923, 0.5637, 0.9628], ["O", 0.808, 0.1381, 0.65], ["N", 0.945, 0.5319, 0.655], ["O", 0.0575, 0.1833, 0.6853], ["O", 0.7459, 0.801, 0.7108], ["O", 0.3684, 0.0982, 0.805], ["Al", 0.5353, 0.3695, 0.73], ["Al", 0.7007, 0.1198, 0.7801], ["Al", 0.8853, 0.2392, 0.884], ["O", 0.7652, 0.6144, 0.9632], ["Al", 0.3279, 0.8056, 0.6624], ["O", 0.2163, 0.3405, 0.9577], ["Al", 0.0483, 0.4195, 0.8435], ["Al", 0.2039, 0.7367, 0.827]]}, "definitions": "The barrier for holes is the channel's valence edge less the insulator's, and that for electrons is the insulator's conduction edge less the channel's. By our own rule, the glass's valence edge passes over one filled level for every 20 anions, which in oxides usually puts it 0.2 to 0.7 eV under the highest, and with nitrogen can put it further. Its conduction edge passes over up to as many empty levels that are spread over fewer than ten atoms.", "run_times": ["r²SCAN and HSE06 on the channel's crystal (4 atoms): 11 s on 16 vCPUs (Intel Xeon).", "melt, quench and vibrations of the glass with PET-MAD, 6 runs (116 atoms): 1,038 to 3,293 s each on 4 vCPUs (AMD EPYC, Intel Xeon).", "r²SCAN relaxation of the glass in the DFT code, 6 runs (116 atoms): 190 to 523 s each on 16 vCPUs (Intel Xeon).", "levels of the glass in the DFT code, once with HSE06 and twice with dielectric-dependent PBE0, 6 runs (116 atoms): 250 to 415 s each on 16 vCPUs (Intel Xeon).", "melt and quench of the insulator on the channel with PET-MAD, 10 runs (300 atoms): 1,375 to 2,218 s each on 16 vCPUs (AMD EPYC).", "r²SCAN relaxation of the stack in the DFT code, 10 runs (390 atoms): 388 to 850 s each on 16 vCPUs (Intel Xeon)."]}